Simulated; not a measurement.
{"formula": "Ce4O4Se3", "space_group": "Amm2", "property": "a calculation that gave no result", "of": {"calculation": "a metal's optical spectrum", "settings": {"wavelength": 633, "thickness": 10, "windows": true}}, "method": {"name": "a metal's optical spectrum, for the crystal as relaxed in r²SCAN", "program": "dft"}, "notes": ["The remaining notes are on the crystal's structure and ground state.", "A real form can lie above another if it is made at high pressure or temperature. DFT can also misrank two forms, as r²SCAN puts rutile above anatase, and hcp Co above bcc.", "r²SCAN leaves the 4f electron of trivalent Ce at the Fermi level, which can make an insulator a metal. A partly filled 4f shell has several states in r²SCAN, and a calculation can end in one that is up to 0.1 eV per atom above the lowest.", "Without a U, r²SCAN can turn an insulating oxide or halide with moments into a metal.", "r²SCAN can give a metal moments that are too large, or that the real one lacks, and can choose the wrong order."], "caution": "The crystal's structure or ground state is in some doubt; see the notes after the results.", "structure": {"cell": {"a": 8.523, "b": 4.04, "c": 12.983}, "sites": [["Ce", "2a", 0, 0, 0], ["Ce", "2b", 0.5, 0, 0.0171], ["Ce", "4c", 0.2382, 0, 0.6852], ["O", "2a", 0, 0, 0.5885], ["O", "2b", 0.5, 0, 0.6167], ["O", "4c", 0.2449, 0, 0.0881], ["Se", "2a", 0, 0, 0.3123], ["Se", "4c", 0.3506, 0, 0.3574]], "relaxed_in": "r²SCAN", "starting_structure": "a measured one from the Crystallography Open Database"}, "ground_state": {"method": "r²SCAN", "program": "dft", "energy_above_hull_meV_per_atom": 58, "magnetic_order": "ferromagnetic", "kind_of_order_is_decided_in_this_method": false}, "notes_on_the_results": {"notes": ["The electrons did not reach self-consistency.", "The remaining notes are on the crystal's structure and ground state.", "The crystal lies 58 meV per atom above another structure of this formula, one built by analogy in space group Pbam.", "The magnetic order is undecided, since an order that lay near or below parallel spins in rougher runs has no final run on this structure."]}, "run_times": {"this_calculation": ["r²SCAN single point with independent-particle optics, with its SCF unconverged (11 atoms, 384 k-points, 113 empty bands, spin-polarised): 15 min on 16 vCPUs (AMD EPYC)."]}}